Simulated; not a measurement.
{"formula": "Cs3Ac2PaTe6", "space_group": "C2/m", "property": "electric field gradients and quadrupole couplings", "method": {"name": "r²SCAN+rVV10", "program": "dft", "known_error": "In our tests on 74 crystals, none a known magnet or with a U, 83 quadrupole couplings lay typically 10% from the measured ones, but small ones can be far off, and in four salts with nearly degenerate d orbitals Fe's Mössbauer splittings were mostly 1.6 to 3 times too large."}, "notes": ["The gradients are for atoms at rest. Vzz is the tensor's principal value of largest size. A coupling is the size of eQVzz/h, for the isotope's tabulated quadrupole moment Q (Stone, IAEA, INDC(NDS)-0833, 2021). A site's number counts its element's sites in the structure's order.", "Spin–orbit coupling is left out, which can move the gradients at and beside Pa and Te. In our tests it moved some heavy elements' by next to nothing, and Bi's in Bi₂Se₃ by over half.", "We haven't compared a gradient at Ac with measurement, so the known error doesn't cover it.", "The remaining notes are on the crystal's structure and ground state.", "Few compounds of Pa have been made, so a missing competing phase is likelier than usual.", "A partly filled 5f shell has several states in r²SCAN, and a calculation can end in one that is up to 0.1 eV per atom above the lowest, with another gap and another ranking of the magnetic orders. In our tests, r²SCAN's volumes for metals with moments on uranium, plutonium or americium ran from 6% too small to 15% too large.", "The ground state's moments on protactinium are the spins alone, without the orbital moments that spin–orbit coupling brings. The real moments on protactinium, and their order, may be quite different, and in many such metals they vanish.", "DFT can miss strong correlation in the 5f bands of protactinium, so the real states at the Fermi level may be quite different.", "r²SCAN+rVV10 can give a metal moments that are too large, or that the real one lacks, and can choose the wrong order."], "caution": "Some of these results are doubtful; see the notes after them.", "values": {"sites": {"Cs1": {"Vzz_1e21_V_per_m2": -7.65, "asymmetry": 0.02, "Vzz_axis": "at 41° to its shortest bond (to Te)", "isotope": "133Cs", "quadrupole_coupling_size_MHz": 0.635, "highest_NQR_line_MHz": 0.136}, "Cs2": {"Vzz_1e21_V_per_m2": -7.43, "asymmetry": 0.04, "Vzz_axis": "at 41° to its shortest bond (to Te)", "isotope": "133Cs", "quadrupole_coupling_size_MHz": 0.617, "highest_NQR_line_MHz": 0.132}, "Ac": {"Vzz_1e21_V_per_m2": 5.85, "asymmetry": 0.14}, "Pa": {"Vzz_1e21_V_per_m2": null}, "Te1": {"Vzz_1e21_V_per_m2": 1.2, "asymmetry": 0.49}, "Te2": {"Vzz_1e21_V_per_m2": 1.22, "asymmetry": 0.18}}}, "structure": {"cell": {"a": 8.274, "b": 14.317, "c": 9.303, "beta": 107.23}, "sites": [["Cs", "2a", 0, 0, 0], ["Cs", "4g", 0, 0.329, 0], ["Ac", "4h", 0, 0.1658, 0.5], ["Pa", "2d", 0, 0.5, 0.5], ["Te", "4i", 0.2491, 0, 0.704], ["Te", "8j", 0.2271, 0.3399, 0.7017]], "relaxed_in": "r²SCAN+rVV10", "starting_structure": "a calculated one from the Alexandria database"}, "ground_state": {"method": "r²SCAN+rVV10", "program": "dft", "energy_above_hull_meV_per_atom": 30, "magnetic_order": "antiferromagnetic"}, "notes_on_the_results": {"notes": ["In 10²¹ V/m², Vzz comes out as −8.16 (asymmetry 0.82) at Pa. That isn't given as a value, since the f shell may be partly filled, and this calculation can't be relied on for which of its orbitals are filled.", "At Ac, Te1 and Te2, a coarser mesh of k-points may change the gradient by up to a quarter, or by 0.04 × 10²¹ V/m² where it is small.", "The gradients are those of the magnetic state, whose order, uneven filling of the orbitals or slight distortion can give a site a gradient or an asymmetry that the structure's symmetry forbids. Where it makes a site's atoms differ, the largest is given. Vzz runs from +1.09 to +1.22 at Te2. An NQR line leaves out the hyperfine field of that order, which would split it.", "Where the asymmetry is near 1, Vzz's sign and axis say little."]}, "run_times": {"this_property": ["r²SCAN+rVV10 single point with electric field gradients (24 atoms, 224 k-points, spin-polarised): 30 min on 32 vCPUs (Intel Xeon).", "r²SCAN+rVV10 single point with electric field gradients (24 atoms, 90 k-points, spin-polarised): 62 min on 16 vCPUs (Intel Xeon).", "Together these used 33 vCPU-hours."]}}